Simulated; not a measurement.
{"title": "The residual resistivity of Mo (bcc) with Ru on sites of Mo, 12.0 for each 100 of all its sites", "composition, at.%": {"Mo": 88.0, "Ru": 12.0}, "the perfect crystal": "Mo (bcc), Im-3m (229)", "series": ["The residual resistivity of Mo (bcc) with Ru on sites of Mo", "The residual resistivity of Mo (bcc) with defects, about 12 for each 100 of all the crystal's sites", "The residual resistivity of metals with Ru on sites of the host, about 12 for each 100 of all the crystal's sites"], "method": "The Kubo–Greenwood formula, summed by our own script on the levels and velocities of plane-wave PAW DFT in VASP 6.6.1, in r²SCAN, PBEsol and LDA, all on structures that PBEsol relaxed at 400 eV on 2×2×2 k-points. Each method has one self-consistent run on each cell, on 8 other inequivalent k-points, at 400 eV, with a Gaussian smearing of 0.1 eV and the PBE PAW datasets Mo and Ru. The runs have no spin, and no moments were tried. A periodic cell conducts perfectly by itself, so each one's conductivity, as a mean over directions, was summed with an added scattering rate η of 0.1 to 0.5 eV (a Lorentzian's half width), and fitted to 1/(ρ + aη) + cη. The result is the cells' mean ρ, and the extrapolation is our own. The atoms are at rest, so it leaves out phonons, as well as grain boundaries, surfaces, spin–orbit coupling and localisation beyond the cell.", "structures found by": "Three supercells of different shapes each had 200 Mo sites. In each, 24 random Mo atoms were replaced by Ru. Each cell was shaken and relaxed on the learned potential PET-MAD, and PBEsol then relaxed its atoms and its cell. The disorder is frozen in, and wasn't annealed. We didn't calculate whether the crystal would hold so much, or would hold it in this form, so a real film may instead have other defects, clusters or a second phase.", "our tests": "We compared about 680 of our results with about 3 defects for each 100 sites, in PBEsol, with the dilute limit by another method and program, which they needn't match exactly. In hosts with ample carriers, about 530 defects with no spin gave a median of 0.99 times that limit, with four fifths between 0.78 and 1.22 times, and all between 0.3 and 2.5. Another 70 weak scatterers, whose limit is under 5 µΩ·cm, gave 0.8 to 2.3 times, and 34 that were run with spin 0.2 to 1.9. In semimetals and other hosts with few carriers, 46 gave 0.1 to 3.3 times. That leaves out the cases that we call unresolved and ten whose guests lay in another place, and no larger amount was compared. The functionals share these errors, so their spread is no bound on them.", "lab check": "This method narrowly passed its lab check on crystals. r²SCAN (or PBEsol, for three with moments) was off by a factor of 1.32 on average, where our limit for passing is 1.35, against the measured residual resistivities of 21 crystals with 2 to 26% of vacancies or solutes. It gave 0.6 to 1.3 times the measured value, but 3.5 times for one nitride whose perfect crystal is unstable. It put in the right order all ten pairs that differ only in amount, and whose measured values differ by over 20%. None had interstitials or exchanged atoms, and none was of NiAl, TiN, Ru, Mo, Rh or Ir.", "results": {"r²SCAN": {"the residual resistivity, in µΩ·cm": 25.5, "the same from each cell alone, µΩ·cm": [26.1, 24.7, 25.8], "the same from η of 0.2 to 0.6 eV, µΩ·cm": 26.5, "the same for the perfect crystal, which should give zero, µΩ·cm": 0.1, "states at the Fermi level, per eV and atom": 0.77, "the perfect crystal's states there": 0.52}, "PBEsol": {"the residual resistivity, in µΩ·cm": 24.9, "the same from each cell alone, µΩ·cm": [25.3, 24.2, 25.1], "the same from η of 0.2 to 0.6 eV, µΩ·cm": 25.8, "the same for the perfect crystal, which should give zero, µΩ·cm": 0.1, "states at the Fermi level, per eV and atom": 0.83, "the perfect crystal's states there": 0.57}, "LDA": {"the residual resistivity, in µΩ·cm": 24.6, "the same from each cell alone, µΩ·cm": [24.9, 23.9, 25.0], "the same from η of 0.2 to 0.6 eV, µΩ·cm": 25.6, "the same for the perfect crystal, which should give zero, µΩ·cm": 0.1, "states at the Fermi level, per eV and atom": 0.84, "the perfect crystal's states there": 0.57}}, "the methods' range, as % of their mean": 4, "the resistivity over the number of defects for each 100 of all the sites, µΩ·cm": {"r²SCAN": 2.1, "PBEsol": 2.1, "LDA": 2.1}, "each element's rough share of the states at the Fermi level within the atoms' spheres, in r²SCAN, %": {"Mo": 79, "Ru": 21}, "the relaxed cells, in PBEsol": {"density, g/cm³": 10.7, "the perfect crystal's density, g/cm³": 10.5, "swelling over the perfect crystal with as many sites, % by volume (unsure by 0.5 points or more)": -1.3, "the largest principal strain of any cell against the perfect crystal, at equal volumes, % (unsure by up to 2 points)": 0.2, "rms move of the atoms from their sites, Å": 0.06, "shortest and typical distance from an atom of the first element to the nearest of the second, Å": {"Ru–Ru": [2.73, 2.85], "Ru–Mo": [2.55, 2.65], "Mo–Mo": [2.57, 2.65]}}, "the first cell": {"vectors, Å": [[-3.119, -6.228, -12.427], [3.115, -12.443, 6.208], [-13.983, -1.552, 4.645]], "atoms, Å": [["Mo", -9.37, -18.64, -3.16], ["Mo", -7.73, -17.16, -4.63], ["Mo", -6.27, -15.58, -6.21], ["Mo", -6.22, -18.69, -3.12], ["Mo", -4.66, -17.12, -4.66], ["Mo", -3.13, -15.59, -6.2], ["Mo", -1.51, -17.12, -4.67], ["Mo", -14.0, -14.01, -4.62], ["Mo", -14.02, -17.02, -1.6], ["Mo", -12.45, -15.6, -3.13], ["Mo", -10.92, -13.98, -4.63], ["Mo", -9.37, -12.47, -6.27], ["Mo", -7.74, -10.91, -7.79], ["Mo", -6.22, -9.34, -9.33], ["Mo", -4.68, -7.79, -10.91], ["Mo", -10.86, -17.08, -1.58], ["Mo", -7.76, -13.97, -4.7], ["Mo", -6.24, -12.44, -6.24], ["Mo", -4.66, -10.93, -7.77], ["Mo", -3.12, -9.34, -9.34], ["Mo", -7.76, -17.13, -1.54], ["Mo", -6.24, -15.56, -3.11], ["Mo", -4.67, -14.0, -4.71], ["Mo", -3.07, -12.42, -6.19], ["Mo", -1.58, -10.92, -7.79], ["Mo", -4.66, -17.12, -1.56], ["Mo", -3.13, -15.56, -3.12], ["Mo", -1.59, -14.03, -4.71], ["Mo", -0.03, -15.5, -3.12], ["Mo", -15.55, -9.3, -6.2], ["Mo", -13.97, -7.8, -7.77], ["Mo", -13.98, -10.91, -4.68], ["Mo", -12.41, -9.36, -6.19], ["Mo", -10.9, -7.76, -7.78], ["Mo", -12.45, -12.45, -3.18], ["Mo", -10.89, -10.9, -4.64], ["Mo", -7.76, -7.78, -7.78], ["Mo", -6.21, -6.22, -9.33], ["Mo", -12.41, -15.64, -0.03], ["Mo", -10.94, -13.99, -1.56], ["Mo", -9.33, -12.48, -3.15], ["Mo", -7.77, -10.89, -4.66], ["Mo", -6.25, -9.34, -6.22], ["Mo", -4.64, -7.8, -7.78], ["Mo", -3.13, -6.2, -9.31], ["Mo", -10.85, -17.12, 1.54], ["Mo", -9.32, -15.56, -0.06], ["Mo", -7.79, -14.0, -1.57], ["Mo", -6.2, -12.45, -3.11], ["Mo", -4.67, -10.89, -4.66], ["Mo", -3.13, -9.33, -6.21], ["Mo", -7.76, -17.13, 1.53], ["Mo", -6.22, -15.57, 0.01], ["Mo", -4.67, -14.01, -1.58], ["Mo", -3.07, -12.44, -3.1], ["Mo", -1.59, -10.87, -4.67], ["Mo", -3.11, -15.55, 0.0], ["Mo", -1.57, -14.02, -1.57], ["Mo", 0.02, -15.53, -0.02], ["Mo", -13.96, -7.79, -4.63], ["Mo", -12.48, -6.24, -6.25], ["Mo", -13.98, -10.93, -1.57], ["Mo", -12.48, -9.36, -3.05], ["Mo", -10.9, -7.77, -4.66], ["Mo", -9.34, -6.26, -6.21], ["Mo", -12.41, -12.4, -0.01], ["Mo", -10.88, -10.89, -1.57], ["Mo", -9.35, -9.33, -3.14], ["Mo", -7.75, -7.76, -4.64], ["Mo", -6.2, -6.23, -6.21], ["Mo", -4.66, -4.67, -7.77], ["Mo", -12.39, -15.58, 3.09], ["Mo", -10.92, -14.0, 1.53], ["Mo", -9.32, -12.45, -0.03], ["Mo", -7.78, -10.89, -1.56], ["Mo", -6.24, -9.33, -3.12], ["Mo", -4.64, -7.78, -4.67], ["Mo", -3.07, -6.2, -6.15], ["Mo", -9.29, -15.55, 3.08], ["Mo", -7.79, -13.99, 1.52], ["Mo", -6.2, -12.45, 0.01], ["Mo", -4.66, -10.89, -1.55], ["Mo", -3.13, -9.29, -3.11], ["Mo", -1.48, -7.81, -4.71], ["Mo", -4.65, -13.99, 1.52], ["Mo", -3.06, -12.43, 0.02], ["Mo", -1.57, -10.87, -1.55], ["Mo", -0.04, -9.43, -3.13], ["Mo", -1.54, -14.03, 1.54], ["Mo", 1.56, -14.01, 1.59], ["Mo", -15.56, -6.26, -3.19], ["Mo", -12.41, -6.2, -3.14], ["Mo", -10.92, -7.77, -1.57], ["Mo", -9.31, -6.19, -3.1], ["Mo", -7.76, -4.67, -4.67], ["Mo", -12.4, -12.37, 3.06], ["Mo", -10.81, -10.89, 1.6], ["Mo", -9.37, -9.34, -0.02], ["Mo", -7.79, -7.78, -1.55], ["Mo", -6.18, -6.21, -3.09], ["Mo", -4.67, -4.66, -4.68], ["Mo", -10.91, -13.98, 4.63], ["Mo", -9.29, -12.46, 3.08], ["Mo", -7.76, -10.89, 1.55], ["Mo", -6.23, -9.34, 0.0], ["Mo", -4.68, -7.81, -1.55], ["Mo", -1.59, -4.63, -4.68], ["Mo", -9.33, -15.56, 6.19], ["Mo", -7.8, -13.99, 4.66], ["Mo", -6.17, -12.46, 3.14], ["Mo", -4.67, -10.87, 1.53], ["Mo", -3.08, -9.29, -0.01], ["Mo", -1.47, -7.8, -1.58], ["Mo", -4.64, -14.01, 4.69], ["Mo", -1.57, -10.87, 1.53], ["Mo", 0.06, -9.37, 0.01], ["Mo", -1.5, -14.0, 4.66], ["Mo", -0.05, -12.44, 3.04], ["Mo", 1.55, -10.9, 1.57], ["Mo", -13.97, -4.69, -1.56], ["Mo", -14.05, -7.75, 1.49], ["Mo", -12.42, -6.27, 0.02], ["Mo", -10.89, -4.68, -1.54], ["Mo", -10.85, -7.74, 1.54], ["Mo", -9.31, -6.2, 0.03], ["Mo", -7.77, -4.67, -1.54], ["Mo", -6.27, -3.07, -3.11], ["Mo", -9.35, -9.27, 3.08], ["Mo", -7.76, -7.79, 1.53], ["Mo", -6.18, -6.22, 0.03], ["Mo", -4.69, -4.64, -1.56], ["Mo", -3.14, -3.16, -3.12], ["Mo", -10.87, -13.98, 7.71], ["Mo", -9.29, -12.45, 6.24], ["Mo", -7.84, -10.89, 4.64], ["Mo", -6.22, -9.34, 3.15], ["Mo", -4.66, -7.79, 1.55], ["Mo", -1.52, -4.59, -1.57], ["Mo", -7.76, -14.01, 7.77], ["Mo", -4.65, -10.86, 4.63], ["Mo", -3.1, -9.36, 3.09], ["Mo", -1.54, -7.8, 1.58], ["Mo", -0.04, -6.23, -0.02], ["Mo", -3.12, -12.44, 6.17], ["Mo", -1.52, -10.83, 4.66], ["Mo", 0.03, -9.36, 3.07], ["Mo", -0.02, -12.45, 6.19], ["Mo", 1.59, -10.89, 4.66], ["Mo", -13.95, -4.67, 1.53], ["Mo", -12.38, -6.24, 3.09], ["Mo", -10.87, -4.64, 1.55], ["Mo", -9.34, -3.06, -0.04], ["Mo", -12.45, -9.32, 6.19], ["Mo", -10.91, -7.86, 4.68], ["Mo", -7.77, -4.65, 1.54], ["Mo", -6.22, -3.09, 0.0], ["Mo", -10.86, -10.88, 7.69], ["Mo", -9.28, -9.27, 6.22], ["Mo", -7.74, -7.86, 4.67], ["Mo", -4.68, -4.65, 1.55], ["Mo", -3.11, -3.17, 0.0], ["Mo", -7.84, -10.9, 7.74], ["Mo", -4.57, -7.77, 4.63], ["Mo", -3.16, -6.22, 3.02], ["Mo", -1.54, -4.66, 1.54], ["Mo", 0.01, -3.13, 0.01], ["Mo", -0.02, -6.17, 3.06], ["Mo", -12.48, -3.07, 3.1], ["Mo", -12.36, -6.21, 6.18], ["Mo", -10.9, -4.65, 4.65], ["Mo", -9.33, -3.13, 3.09], ["Mo", -7.78, -1.57, 1.56], ["Mo", -7.75, -4.59, 4.68], ["Mo", -6.21, -3.13, 3.14], ["Mo", -4.67, -1.56, 1.55], ["Mo", -3.15, -6.25, -12.41], ["Ru", -1.69, -14.02, -7.83], ["Ru", -9.28, -6.22, 6.02], ["Ru", -12.43, -18.66, -0.1], ["Ru", -9.32, -15.58, -3.25], ["Ru", -13.95, -13.96, -1.47], ["Ru", -9.31, -9.34, -6.21], ["Ru", -1.58, -7.86, -7.78], ["Ru", 0.0, -12.46, -3.14], ["Ru", -6.22, -15.53, 3.09], ["Ru", 0.01, -12.44, -0.11], ["Ru", -13.97, -7.68, -1.57], ["Ru", -12.43, -9.38, 0.11], ["Ru", -3.11, -6.24, -3.01], ["Ru", -3.11, -12.46, 3.12], ["Ru", -12.47, -9.33, 2.94], ["Ru", -10.84, -10.88, 4.7], ["Ru", -3.09, -6.23, -0.1], ["Ru", -6.19, -12.32, 6.21], ["Ru", -9.24, -6.22, 3.21], ["Ru", -6.38, -6.23, 3.15], ["Ru", -1.56, -1.54, -1.58], ["Ru", -9.35, -12.45, 9.47], ["Ru", -6.19, -9.41, 6.31], ["Ru", -1.49, -7.76, 4.65]]}, "run_times": ["relaxations with the learned potential PET-MAD, and not DFT, 4 runs (200 atoms): 16 to 65 s each on 4 vCPUs (AMD EPYC, Intel Xeon).", "PBEsol relaxation, in VASP, 7 runs (200 atoms): 345 to 3,792 s each on 32 vCPUs (AMD EPYC).", "r²SCAN single point with optical matrix elements, in VASP, 6 runs (200 atoms): 2,181 to 3,518 s each on 32 vCPUs (AMD EPYC).", "PBEsol single point with optical matrix elements, in VASP, 6 runs (200 atoms): 1,168 to 4,263 s each on 32 vCPUs (AMD EPYC, Intel Xeon).", "LDA single point with optical matrix elements, in VASP, 6 runs (200 atoms): 1,130 to 4,196 s each on 32 vCPUs (AMD EPYC, Intel Xeon)."]}